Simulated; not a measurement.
{"formula": "Mg2CoWO6", "space_group": "P2_1/c", "property": "relaxed structure and formation energy", "method": {"name": "r²SCAN+U (U = 2.3 eV on Co and 3 eV on W)", "program": "dft", "known_error": "On oxides and halides with a U in our tests, it missed measured formation enthalpies by 0.03 eV per atom and volumes by 1% on average. Its competing phases and elements may have used any of our builds. Put on one zero, their energies agreed within 0.13 meV per atom in nine of ten, but about one magnetic run in fifty ended in another state."}, "notes": ["A learned potential took the relaxation's first steps, and DFT finished it. No distortion of lower symmetry was looked for, except any that an order of spins or orbitals brings, so the crystal may be unstable against one.", "The values with spin–orbit coupling rest on a further run, with no atom moved and the spins started along c. All the others leave it out.", "The hull is built from a list of measured and predicted phases of these elements, in the same method. Most of those were relaxed by a learned potential and then loosely by DFT, which in a few left the potential's cell as it was.", "The energies of the metals with a U, and of O₂, F₂ and Cl₂, each have a shift that is fitted to measured formation enthalpies.", "A label such as O1 counts that element's sites, in the structure's order.", "The formation energy is relative to hcp Mg, Co's fitted energy, W's fitted energy and O₂'s fitted energy.", "Its gap is called direct or indirect in the zone of the magnetic cell, which is twice as large as the crystal's primitive cell and folds its bands.", "The formation energy isn't corrected for spin–orbit coupling.", "In our tests on oxides, the gap in r²SCAN with a U missed measured ones by 0.5 eV on average, and was about as often too wide as too narrow.", "r²SCAN+U can choose the wrong magnetic order, or give one to a crystal that really has none."], "caution": "Some of these results are doubtful; see the notes after them.", "values": {"formation_energy_eV_per_atom": -2.348, "energy_above_hull_meV_per_atom": 72, "band_gap_eV": 2.89, "gap_is_direct": false, "least_direct_gap_eV": 2.92, "density_g_per_cm3": 6.23, "volume_Å3_per_atom": 10.32, "magnetic_order": "antiferromagnetic", "kind_of_order_is_decided_in_this_method": true, "net_moment_μB_per_formula_unit": 0.0, "band_gap_with_spin_orbit_eV": 2.81, "dimensions_of_bonding": 3, "is_polar": false, "nearest_neighbours_Å": {"W–O": 1.9, "Co–O": 1.99, "Mg–O": 2.04}, "neighbours": {"Mg": "7 O (4 at 2.04 to 2.07 and 3 at 2.39 to 2.72 Å) [1 more O at 3.00 Å]", "Co": "6 O (2 at 1.99, 2 at 2.13 and 2 at 2.22 Å) [CoO₆ octahedron, uneven bonds, angles 81 to 99°]", "W": "6 O (2 at 1.90, 2 at 1.92 and 2 at 1.94 Å) [WO₆ octahedron]", "O1": "1 W at 1.90 Å, 1 Co at 1.99 Å and 3 Mg (1 at 2.05, 1 at 2.45 and 1 at 2.72 Å)", "O2": "1 W at 1.92 Å, 2 Mg at 2.07 and 2.39 Å and 1 Co at 2.13 Å", "O3": "1 W at 1.94 Å, 2 Mg at 2.04 and 2.07 Å and 1 Co at 2.22 Å"}, "shortest_distances_of_other_pairs_Å": {"Mg–Co": 2.96, "Mg–W": 3.1, "Mg–Mg": 3.57, "Co–W": 3.67}, "lowest_mixture_of_other_formulas": [{"formula": "MgWO4", "space_group": "P2/c", "share_of_atoms": 0.6, "formation_energy_eV_per_atom": -2.603, "structure_is_from": "the Materials Project"}, {"formula": "Mg3Co2O5", "space_group": "C2/m", "share_of_atoms": 0.333, "formation_energy_eV_per_atom": -2.325, "structure_is_by_analogy": true}, {"formula": "CoO", "space_group": "P6_3mc", "share_of_atoms": 0.067, "formation_energy_eV_per_atom": -1.233, "structure_is_from": "the Materials Project"}], "energy_above_that_mixture_meV_per_atom": 72}, "structure": {"cell": {"a": 5.107, "b": 5.279, "c": 9.187, "beta": 123.55}, "sites": [["Mg", "4e", 0.2243, 0.0502, 0.7308], ["Co", "2a", 0, 0, 0], ["W", "2d", 0.5, 0, 0.5], ["O", "4e", 0.1348, 0.1763, 0.4504], ["O", "4e", 0.2438, 0.701, 0.409], ["O", "4e", 0.401, 0.0856, 0.2695]], "relaxed_in": "r²SCAN+U (U = 2.3 eV on Co and 3 eV on W)", "before_relaxation": {"source": "a calculated one from the Materials Project", "space_group": "P2_1/c", "cell": {"a": 5.181, "b": 5.328, "c": 9.333, "beta": 123.45}, "sites": [["Mg", "4e", 0.2247, 0.0483, 0.7306], ["Co", "2a", 0, 0, 0], ["W", "2d", 0.5, 0, 0.5], ["O", "4e", 0.1337, 0.1777, 0.4506], ["O", "4e", 0.2415, 0.6997, 0.4084], ["O", "4e", 0.4009, 0.087, 0.2695]]}}, "notes_on_the_results": {"notes": ["Through its 7 O, Mg shares a face with 1 Co, edges with 3 Mg, 1 Co and 3 W, and corners with 4 Mg, 2 Co and 1 W. Through its 6 O, Co shares faces with 2 Mg, edges with 2 Mg, and corners with 4 Mg and 6 W. Through its 6 O, W shares edges with 6 Mg, and corners with 2 Mg and 6 Co.", "Another structure of this formula, one from the Materials Project in space group R3, lies 41 meV per atom below the crystal. That structure has a formation energy of −2.389 eV per atom and 10.6 Å³ per atom, and is listed with 10 atoms in its primitive cell. On its own mesh of k-points, that structure's gap is 2.8 eV in r²SCAN+U (a full calculation may find another magnetic order, and a gap that differs by about 1 eV).", "The CoO in the mixture lies 4 meV per atom below its usual form, which is in space group Fm-3m (COD 1533087).", "Occupations of the d shells' natural orbitals, out of 1 for each spin, with U = 2.3 eV on Co and 3 eV on W: Co, majority 1.00 × 2, 0.99 × 2, 0.98 and minority 0.99, 0.98, 0.14, 0.10, 0.04; W, 0.40 × 2, 0.35, 0.34, 0.32 in both spins.", "The electrons with a U may settle in several states, and this is the lowest that a search found in this cell."]}, "run_times": {"relaxation_and_ground_state": ["The learned potential PET-OMat, first guess at the structure, which DFT may not use (20 atoms): 12 s on 4 vCPUs (AMD EPYC).", "r²SCAN+U single point, 8 runs: from 10 s (20 atoms, 54 k-points, light settings) to 35 s (20 atoms, 60 k-points, spin-polarised) on 4 vCPUs (AMD EPYC), summing to 3.0 min.", "r²SCAN+U single point, 11 runs (spin-polarised): from 9 s (20 atoms, 72 k-points, light settings) to 50 s (40 atoms, 96 k-points) on 16 vCPUs (AMD EPYC), summing to 3.8 min.", "r²SCAN+U search for the lowest filling of the orbitals, 2 runs (spin-polarised, light settings): 49 s (40 atoms, 9 k-points) and 1.9 min (20 atoms, 12 k-points) on 4 vCPUs (AMD EPYC).", "r²SCAN+U relaxation (20 atoms, 54 k-points, spin-polarised, 6 steps): 18 s on 16 vCPUs (AMD EPYC).", "r²SCAN+U single point with band energies, 3 runs (40 atoms, spin-polarised): from 22 s (16 k-points, bands at 15 k-points) to 74 s (96 k-points, bands at 73 k-points) on 16 vCPUs (AMD EPYC), summing to 2.4 min.", "r²SCAN+U+SOC single point with band energies (40 atoms, 16 k-points, bands at 15 k-points): 78 s on 16 vCPUs (AMD EPYC).", "Together these used 2.5 vCPU-hours."]}}